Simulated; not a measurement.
{"formula": "ThCo2SiC", "space_group": "Cmcm", "property": "magnetic ground state among collinear orders", "method": {"name": "r²SCAN", "program": "dft", "known_error": "On metals of V to Ni other than oxides and halides in our tests, it told rightly whether a magnet has a net moment or is an antiferromagnet in 82 of 96, made strong magnets' net moments 14% too large on average, and gave moments to 13 of 22 that have no magnetic order. Its competing phases and elements may have used any of our builds. Put on one zero, their energies agreed within 0.13 meV per atom in nine of ten, but about one magnetic run in fifty ended in another state."}, "notes": ["The moments are spins alone, and a site's is that within a sphere whose radius is about 0.4 of its atom's shortest bond.", "The values with spin–orbit coupling rest on a further run, with no atom moved and the spins started along c. All the others leave it out.", "r²SCAN puts the magnetic metals Cr, Fe and Co too low in energy beside many of their compounds, so one that has been made can seem unstable, most of all where that element is among its competing phases.", "Plain r²SCAN's moments in the antiferromagnetic metals that we tested were about right where the measured ones are large, but 1 to 2 μB too high where those are about 2 μB or less. Plain r²SCAN also gives moments, small or large, to many metals that have no magnetic order."], "caution": "Some of these results are doubtful; see the notes after them.", "structure": {"cell": {"a": 3.869, "b": 10.764, "c": 6.741}, "sites": [["Th", "4c", 0, 0.4419, 0.25], ["Co", "8f", 0, 0.1644, 0.0573], ["Si", "4c", 0, 0.7229, 0.25], ["C", "4a", 0, 0, 0]], "relaxed_in": "r²SCAN", "starting_structure": "a calculated one from the Alexandria database"}, "values": {"magnetic_order": "antiferromagnetic", "kind_of_order_is_decided_in_this_method": true, "net_moment_μB_per_formula_unit": 0.0, "site_moments_μB": {"Co": [0.72, -0.72]}, "with_spin_orbit": {"sizes_of_spin_moments_μB": {"Co": 0.72}}, "without_it_on_the_same_k_points": {"sizes_of_spin_moments_μB": {"Co": 0.72}}, "list_of_orders": [{"order": "the ground state's order (spins opposed in none of the Co–Co pairs at 2.62 Å, none at 2.78 Å and all at 3.57 Å)", "energy_meV_per_magnetic_atom": -12.2}, {"order": "spins opposed in none of the Co–Co pairs at 2.62 Å, half at 2.78 Å and all at 3.57 Å", "energy_meV_per_magnetic_atom": -7.5}, {"order": "spins opposed in all of the Co–Co pairs at 2.62 Å, half at 2.78 Å and all at 3.57 Å (0.5 μB on Co)", "energy_meV_per_magnetic_atom": -4.9}, {"order": "spins opposed in all of the Co–Co pairs at 2.62 Å, none at 2.78 Å and all at 3.57 Å (0.5 μB on Co)", "energy_meV_per_magnetic_atom": -3.0}, {"order": "no moments", "energy_meV_per_magnetic_atom": 0}]}, "ground_state": {"method": "r²SCAN", "program": "dft", "energy_above_hull_meV_per_atom": 43}, "notes_on_the_results": {"notes": ["By their coarse meshes of k-points, the list's energies can be several meV off.", "Spins are parallel out to 2.78 Å, and opposed in all of the Co–Co pairs at 3.62 Å and in none at 3.87 Å. The spins form (010) layers 1.8 to 3.5 Å apart, two up and two down.", "This is the lowest state found from 15 collinear starts. The list's distances and energies, per Co, are from rougher runs with fewer k-points, on the structure relaxed from parallel spins. With the two compared states relaxed and with the full k-points, this state lies 15.7 meV per Co below the state without moments."]}}